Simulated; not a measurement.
{"material": "amorphous Hf₉₄Ti₆ oxide", "nominal_atomic_percent": {"Hf": 31.33, "O": 66.67, "Ti": 2.0}, "how_its_cells_were_made": "The learned potential PET-MAD-S 1.6 cooled 6 melts of about 99 atoms (starting temperature 4300 to 4500 K) at 95 to 280 K/ps, with its pressure corrected to DFT's, to 45% of their starting temperature, and then to 300 K in a few ps. VASP, in r²SCAN+rVV10 without spin, then relaxed each glass's atoms and volume at 0 K. Springs kept the hot anions from pairing. So fast a quench leaves more disorder than a real glass has, and the composition may really crystallise or unmix.", "cell": "Number 1 of 6. One cell's values scatter about the glass's.", "atoms_in_the_cell": {"Hf": 31, "O": 66, "Ti": 2}, "structure": {"method": "A learned potential's quench, last relaxed in r²SCAN+rVV10 by our DFT code.", "cubic_cell_side_angstrom": 10.603, "positions_angstrom": {"Hf": [[9.12, 9.33, 9.9], [6.21, 4.25, 2.51], [0.32, 9.11, 7.04], [3.55, 5.52, 9.78], [8.3, 0.45, 7.29], [7.52, 6.62, 8.55], [1.52, 3.56, 6.37], [2.91, 2.59, 3.64], [6.02, 0.01, 10.35], [4.15, 2.55, 10.27], [1.82, 9.27, 3.92], [2.79, 0.66, 6.87], [4.52, 10.35, 2.56], [8.09, 5.99, 5.31], [2.72, 10.25, 9.9], [0.7, 0.71, 1.6], [1.41, 4.29, 1.09], [10.51, 2.16, 8.98], [2.54, 6.67, 6.44], [6.53, 7.47, 1.31], [8.17, 1.5, 2.02], [3.52, 6.29, 3.2], [6.49, 1.31, 4.76], [5.55, 8.89, 5.8], [6.66, 3.36, 8.32], [10.55, 5.98, 8.48], [5.06, 4.53, 5.8], [10.13, 1.03, 4.67], [1.59, 7.61, 0.81], [8.8, 4.72, 0.52], [0.18, 5.76, 3.76]], "O": [[6.07, 7.95, 7.66], [6.47, 5.3, 7.11], [1.95, 4.68, 3.14], [1.94, 9.66, 1.22], [9.27, 4.73, 4.41], [9.21, 6.24, 9.85], [1.1, 5.48, 5.61], [3.38, 1.32, 8.7], [7.55, 5.69, 1.74], [4.18, 6.73, 5.22], [5.97, 2.77, 6.34], [4.78, 3.61, 1.26], [2.97, 5.91, 1.17], [3.18, 2.34, 5.73], [7.45, 8.12, 10.18], [10.05, 1.85, 2.77], [3.7, 6.76, 8.13], [8.61, 1.76, 5.78], [6.47, 0.55, 1.62], [6.52, 5.11, 4.47], [10.4, 5.41, 1.74], [4.27, 4.27, 3.89], [7.26, 7.92, 5.04], [10.53, 8.34, 0.19], [10.01, 0.06, 8.4], [6.54, 10.55, 6.45], [3.19, 4.7, 6.76], [1.18, 10.6, 5.59], [9.38, 0.39, 0.68], [1.91, 2.44, 1.79], [0.0, 9.95, 3.27], [1.51, 7.34, 2.91], [1.89, 9.83, 8.1], [9.28, 8.25, 8.17], [3.77, 9.67, 6.08], [4.06, 0.7, 0.61], [1.1, 1.85, 7.39], [2.57, 0.49, 3.26], [8.9, 5.97, 7.16], [1.12, 7.34, 7.76], [5.79, 9.99, 4.1], [0.31, 4.07, 8.01], [5.27, 6.3, 2.39], [4.67, 9.8, 9.07], [3.05, 8.15, 10.11], [10.37, 3.41, 0.04], [9.34, 9.85, 5.87], [5.98, 1.9, 9.57], [5.39, 6.62, 10.11], [1.15, 1.0, 10.22], [4.81, 4.09, 8.99], [7.64, 3.2, 1.12], [0.94, 2.64, 4.69], [8.51, 2.31, 8.37], [7.16, 2.68, 3.48], [7.42, 4.76, 9.49], [1.36, 5.95, 10.01], [7.53, 10.44, 9.11], [5.29, 9.03, 1.07], [2.54, 3.76, 10.07], [1.45, 8.12, 5.5], [8.19, 0.27, 3.78], [7.89, 8.49, 2.39], [3.66, 8.56, 3.24], [4.76, 1.63, 3.62], [9.56, 7.31, 4.33]], "Ti": [[8.52, 8.9, 3.99], [4.75, 7.98, 9.03]]}}, "density": {"method": "The volume that VASP's r²SCAN+rVV10 gave after the learned potential's quench.", "known_error": "It was 4% from the measured density (root mean square) in 45 oxide glasses and dense films.", "g_per_cm3": 9.31}, "thermal_conductivity": {"method": "Calculated by the harmonic theory of Allen and Feldman, in r²SCAN+rVV10 without spin, by our plane-wave PAW DFT code. That relaxed the cell's atoms again at its volume, to 0.003 eV/Å, and found its force constants by perturbation theory, at 500 eV and Γ. They were interpolated to 4×4×4 wavevectors, with the long-ranged forces of the Born charges. A mode's diffusivity sums its couplings to the others by the heat flux, and we gave that sum's delta function a Gaussian's standard deviation of 1.1 meV, which is four spacings of the lower half of the modes. The modes have Bose–Einstein statistics, and the structure is frozen at every temperature. Anharmonicity, the long free paths of sound waves, any electrons' heat and a film's interfaces are left out.", "known_error": "It usually reads low, and it failed its check on films. For about 55 bulk oxide glasses at room temperature, it gave a median 0.8 of the measured value, and 0.65 to 1.1 for eight in ten. About a quarter of those were measured as diffusivities, which we multiplied by our own heat capacities. For 19 oxide and nitride films the median was 0.8 too, but that range was 0.5 to 1.6, and it predicted the changes between one laboratory's films no better than assuming none. In–Zn and In–Ga–Zn oxides read 0.45 to 0.75, and no oxide of Hf or Zr could be checked. Other temperatures are nearly unchecked, and the cold values can be much lower still, as Si₃N₄'s was at 100 K.", "cautions": ["Some of these results are doubtful; see the notes after them."], "at_300_k_w_per_m_k": 0.904, "along_x_y_and_z_at_300_k_w_per_m_k": [0.922, 0.884, 0.907], "by_temperature_w_per_m_k": {"100 K": 0.446, "150 K": 0.613, "200 K": 0.742, "250 K": 0.836, "300 K": 0.904, "400 K": 0.989, "500 K": 1.04, "600 K": 1.07}, "notes_on_the_results": {"cautions": ["In this cell, the Bragg reflections are near or over our limit for a glass, so there may be some crystalline order.", "In this cell, some interpolated modes away from Γ are imaginary, and are left out."]}}, "dielectric_response": {"method": "Perturbation theory in r²SCAN+rVV10 by our DFT code, on a shifted 2×2×2 mesh, with the ions' part from the harmonic modes at Γ. One soft mode can dominate that part in a cell.", "known_error": "These weren't themselves checked against measurements. In 356 oxide cells both constants were a median 2% above those of a method in VASP, whose static constant erred by about 25% against measured oxides. That one was 1.6 to 1.8 times too high for five of nine films with much La or Zr, and only 0.4 to 0.6 of the four highest measured constants, those of Nb₂O₅, SrTa₂O₆, LaLuO₃ and a bismuth borate.", "electronic_dielectric_constant": 4.54, "static_dielectric_constant": 23.4, "mean_born_charges_e": {"Hf": 5.07, "O": -2.53, "Ti": 4.97}}, "notes_on_the_results": {"remarks": ["2 of the 6 melts showed Bragg peaks at first, and ended amorphous only when cooled again, faster."]}, "run_times": ["r²SCAN+rVV10 relaxation, perturbation theory with a field and Allen–Feldman sums in our DFT code (99 atoms): 873 s on 16 vCPUs (AMD EPYC)."]}